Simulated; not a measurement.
{"formula": "Ba6Ga5O", "space_group": "R-3c", "property": "surface energy and work function", "of": {"face": "(1 0 -1 4)", "terminations": ["half a plane of Ba, with Ba at 0.76 Å and 2 Ga at 0.97 Å beneath it as cut", "half a plane of Ba, with Ba at 1.41 Å beneath it as cut"]}, "method": {"name": "r²SCAN on a slab", "program": "dft", "known_error": "In our r²SCAN tests on four faces of Fe and Ni, work functions were 0.25 to 1.0 eV too low, and Fe's mean surface energy matched measurement; other magnets' are untested."}, "notes": ["The slab was started in the crystal's magnetic order, and no other was tried at the face.", "The surface stress is rough: in our test on one face of a metal, it went from 0.8 to 1.9 N/m with the mesh and the thickness.", "The cut leaves half of one plane on each side, and a face that ends in a whole plane can have very different values.", "The cut breaks 8.4 Ba–Ga (3.43 to 3.52 Å) and 0.8 Ba–O (2.76 Å) bonds per nm², for the two new faces together.", "The slab's two sides differ, so its energy and stress are their means, and any pair of numbers is in the order of the terminations.", "The slab is bare and stoichiometric. A learned potential (PET-OMat) chose its cut and starting positions, from which r²SCAN relaxed it, with its middle held. A reconstruction may have been missed, and no other thickness was tried."], "caution": "The crystal's structure or ground state is in some doubt; see the notes after the results.", "values": {"mean_surface_energy_J_per_m2": 0.54, "work_function_eV": [2.37, 2.27], "mean_tensile_surface_stress_averaged_over_directions_N_per_m": 0.7, "outer_atoms_move_out_from_slab_middle_A": [{"Ba": -0.07}, {"Ba": -0.06}]}, "structure": {"cell": {"a": 7.883, "c": 41.599}, "sites": [["Ba", "36f", 0.0068, 0.4371, 0.2035], ["Ga", "12c", 0, 0, 0.1969], ["Ga", "18e", 0.7999, 0, 0.25], ["O", "6b", 0, 0, 0]], "relaxed_in": "r²SCAN", "starting_structure": "a guess, made by putting other elements into another crystal's structure, and relaxing or resizing it with learned potentials", "slab": {"atoms": 48, "thickness_A": 11.4, "surface_cell": {"a": 7.88, "b": 16.59, "gamma": 90.0}}}, "ground_state": {"method": "r²SCAN", "program": "dft", "energy_above_hull_meV_per_atom": 0, "magnetic_order": "ferromagnetic", "kind_of_order_is_decided_in_this_method": false}, "notes_on_the_results": {"notes": ["Another cut of this face gives 0.52 J/m², as the mean of its two sides.", "Another cut of this face gives 0.55 J/m².", "The remaining notes are on the crystal's structure and ground state.", "The magnetic order is undecided, since the lowest states are too close to rank with confidence. DFT often gives a metal weak moments that the real one lacks, so this one's may not be real."]}, "run_times": {"this_property": ["The learned potential PET-OMat, first guess at the structure, which DFT may not use (24 atoms): 9 s on 4 vCPUs (AMD EPYC).", "The learned potential PET-OMat, screening and relaxations of candidate slabs, 4 runs: from 59 s (at most 96 atoms, 1 face) to 5.7 min (at most 96 atoms, 12 faces) on 16 vCPUs, summing to 12 min.", "r²SCAN relaxation in a fixed cell, 6 runs (spin-polarised, cell with vacuum): from 84 s (24 atoms, 25 k-points, 4 steps) to 9.1 min (48 atoms, 15 k-points, 7 steps) on 16 vCPUs (AMD EPYC), summing to 35 min.", "r²SCAN relaxation in a fixed cell (96 atoms, 9 k-points, spin-polarised, cell with vacuum, 10 steps): 19 min on 32 vCPUs (AMD EPYC).", "r²SCAN single point, 12 runs (spin-polarised): from 83 s (24 atoms, 49 k-points, cell with vacuum) to 20 min (96 atoms, 16 k-points, cell with vacuum) on 16 vCPUs (AMD EPYC), summing to 84 min.", "Together these used 45 vCPU-hours.", "These runs were for 7 cuts of its faces together."]}}